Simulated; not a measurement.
{"title": "Infrared bands before and after a step. Ligand exchange on a hydrogen-ended face, on Si(100)-(2×1), with one H on each dimer atom: SiPh(OMe)₃ binds at Si–H and loses OMe as MeOH", "sort": "ligand exchange on a hydrogen-ended face", "process": "Steps of this sort occur in an inhibitor's adsorption for area-selective deposition. These molecules and this surface are one of many combinations that were calculated for comparison, and need not be a working process.", "equation": "Si–H* + SiPh(OMe)₃ → Si–SiPh(OMe)₂* + MeOH", "notation": "A star marks what is bound to the surface. Ph is phenyl and OMe is methoxo.", "surface": "Si(100)-(2×1), with one H on each dimer atom", "molecules": ["SiPh(OMe)₃, trimethoxy(phenyl)silane", "MeOH, methanol"], "series": [{"series": "on several surfaces: SiPh(OMe)₃ binds at X–H and loses OMe as MeOH", "what_changes": "the surface", "here": "Si(100)-(2×1), with one H on each dimer atom"}, {"series": "on Si(100)-(2×1), with one H on each dimer atom: a precursor of Si binds at Si–H and loses OMe as MeOH", "what_changes": "the rest of the precursor", "here": "SiPh(OMe)₃"}], "method": {"structures": "The slab was cut from the bulk crystal, with 7 atomic layers and an H-capped back. The lowest 2 layers and their H are held. The cell has r²SCAN+rVV10's own lattice constants. This is the flat monohydride, whereas a wafer that was last cleaned in HF is rougher and richer in H. A learned potential (or in a few steps a rule) proposed the step's product, and r²SCAN+rVV10 in our DFT code relaxed it and the surface before the step. Lower forms may exist. The periodic cell is 10.87 by 10.87 Å at 90°, with about 10 Å of vacuum along z. For this record each method relaxed all but the 32 held atoms again, in that same cell, by our quasi-Newton optimiser on VASP's forces, to 0.015 eV/Å unless a doubt says otherwise.", "dft": "Plane-wave PAW DFT in VASP 6.6.1, with a cutoff of 520 eV, a 2×2 mesh of k-points shifted from Γ by 0.5 and 0.5 of a step, Gaussian smearing of 0.01 eV, a dipole correction, and no spin unless a note says so. A value is r²SCAN+rVV10's unless it names another method.", "vibrations": "Each method's force constants are from central differences of its forces, at ±0.03 Å, or ±0.015 Å for an H on C, N, O, F or another H. Only the atoms whose positions are listed move: the added and the reacting groups, some other groups whose bond to H the step stretches, shortens or turns, and some of the atoms that hold them. The others are held in place, and atoms that a translation of the slab relates share their constants.", "bands": "A band gathers nearby modes with one assignment, and gives their summed intensity and their mean wavenumber, weighted by the intensities of r²SCAN+rVV10's modes. Another method's modes, and those with every moving H replaced by D, are matched by overlap, and left out where that is poor. Modes under 300 cm⁻¹ aren't given, nor the slab's own, nor most that are dark because like groups move out of phase. A band's coupling is the kinetic energy that the held neighbours would have as free masses, as a share of its own. It's stated from 4%, where the band is less sure, and the band is left out from 8%, or from 30% for a ligand's own motion. Some that are given still lie among the slab's own phonons, and would mix with them.", "assignments": "Our code makes the assignments, by each bond's share of the potential energy and the bends' kinetic energies. Shares are rough for bends, and for bonds in a ring or a bridge, so a name with a share under half is unsure too. “On” lists a group's bonded neighbours, and a dash says nothing of a bond's order. Symmetric and antisymmetric compare a bridge's bonds to like atoms, and otherwise the like bonds of the atom that is named first. A skeletal bend changes the directions of the named atom's bonds to heavy atoms. Its share is scaled down above 1100 cm⁻¹, where such motion is mostly recoil. A force constant is the Cartesian one between the bond's two atoms, along the bond, and not a valence one.", "intensities": "An intensity is the usual double-harmonic one, per mole of cells, for only the named directions of the field. The normal one is from the slope of the whole cell's dipole, so it includes the slab's screening, and is that for a field in the vacuum. That slope is found from the forces in fields of ±0.1 V/Å. The in-plane one sums both directions, from PBEsol's Born charges by perturbation theory, with no dipole correction. These are rough on so few k-points, and what their sum misses zero by is taken off the slab's own heavy atoms. ", "anharmonicity": "“With anharmonicity” is an estimate for stretches of H, which takes each bond as a Morse oscillator whose exponent is from DFT's forces at ±0.06 Å, with one exponent for all of a carbon's H. It's rough for hydrogen-bonded groups."}, "known_errors": ["Against 31 measured bands of groups on semiconductors, r²SCAN+rVV10's wavenumbers (with anharmonicity for stretches of H, and otherwise harmonic) are a median 0.6% off, or 12 cm⁻¹, with 12 too high. 30 are within 6%, and the worst is 7% off. Of 23 differences of 20 cm⁻¹ or more between like bands, 23 have the right sign, and their median error is 30%. That passed our marks, which were a median of 2.5%, nine in ten within 6%, four signs in five, and differences to 50%.", "Intensities weren't checked on surfaces. In 21 measured bands of 8 small gases, r²SCAN+rVV10's are a median 18% off, and lie between 0.7 and 1.6 times the measured ones, which are themselves unsure by 10 to 20%.", "On 10 structures, letting one more shell of atoms move moved the bands above 1200 cm⁻¹ by a median of under 0.1% (at most 0.9%), and moved or split the lower ones by a median 0.7% (at most 7.4%). The former's intensities of over 10 km/mol changed by a median of under 1% (at most 87%).", "On 10 structures, a cutoff of 800 eV with finer grids (or on a metal a finer k-mesh and semicore shells) moved the bands above 1200 cm⁻¹ by a median 0.4% (at most 0.9%), and moved or split the lower ones by a median 0.2% (at most 2.1%). The former's intensities of over 10 km/mol changed by a median 3% (at most 25%).", "Wavenumbers are unscaled, and are for this one structure at rest, with its periodic images moving in phase. Overtones, Fermi resonances, line widths, temperature, other conformers and sites, and coupling to groups that are held are all left out."], "before_the_step": {"moving_atoms": "SiH", "modes_given": "3 of 6", "bands": [{"assignment": "Si–H stretch of SiH on three Si", "at": "Si55", "modes": 1, "harmonic_per_cm": {"r²SCAN+rVV10": 2156, "rev-vdW-DF2": 2081, "PBEsol": 2095}, "with_anharmonicity_per_cm": 2075, "harmonic_with_D_per_cm": 1551, "bond_Å": {"r²SCAN+rVV10": 1.493, "rev-vdW-DF2": 1.505, "PBEsol": 1.506}, "force_constant_eV_per_Å2": 16.1}, {"assignment": "bend of SiH on three Si", "at": "Si55", "modes": 2, "harmonic_per_cm": {"r²SCAN+rVV10": 619, "rev-vdW-DF2": 592, "PBEsol": 583}, "range_per_cm": [613, 621], "harmonic_with_D_per_cm": 458, "normal_intensity_km_per_mol": {"r²SCAN+rVV10": 0.2, "rev-vdW-DF2": 0.2, "PBEsol": 0.1}}], "agreement": "rev-vdW-DF2's wavenumbers lie a mean 3.9% below r²SCAN+rVV10's. PBEsol's wavenumbers lie a mean 4.3% below r²SCAN+rVV10's.", "positions_Å": "Si55 8.66 10.36 13.69; H79 8.28 10.74 15.09"}, "after_the_step": {"moving_atoms": "Si₂C₈H₁₁O₂", "modes_given": "48 of 69", "bands": [{"assignment": "C–H stretch of CH on two C", "at": "C82 C83 C84 C85 C86", "modes": 5, "harmonic_per_cm": {"r²SCAN+rVV10": 3165, "rev-vdW-DF2": 3084, "PBEsol": 3095}, "range_per_cm": [3130, 3172], "by_field_per_cm": {"normal": 3170, "in_plane": 3163}, "with_anharmonicity_per_cm": 3038, "harmonic_with_D_per_cm": 2344, "normal_intensity_km_per_mol": {"r²SCAN+rVV10": 8.0, "rev-vdW-DF2": 7.0, "PBEsol": 8.1}, "in_plane_intensity_km_per_mol": {"PBEsol": 29}, "bond_Å": {"r²SCAN+rVV10": 1.086, "rev-vdW-DF2": 1.094, "PBEsol": 1.097}, "force_constant_eV_per_Å2": 31.9}, {"assignment": "antisymmetric C–H stretch of CH₃ on O", "at": "C93 C103", "modes": 4, "harmonic_per_cm": {"r²SCAN+rVV10": 3066, "rev-vdW-DF2": 2978, "PBEsol": 2987}, "range_per_cm": [3044, 3091], "by_field_per_cm": {"normal": 3053, "in_plane": 3067}, "with_anharmonicity_per_cm": 2932, "harmonic_with_D_per_cm": 2273, "normal_intensity_km_per_mol": {"r²SCAN+rVV10": 8.8, "rev-vdW-DF2": 8.0, "PBEsol": 4.8}, "in_plane_intensity_km_per_mol": {"PBEsol": 160}, "bond_Å": {"r²SCAN+rVV10": 1.094, "rev-vdW-DF2": 1.103, "PBEsol": 1.105}, "force_constant_eV_per_Å2": 29.5}, {"assignment": "symmetric C–H stretch of CH₃ on O", "at": "C93 C103", "modes": 2, "harmonic_per_cm": {"r²SCAN+rVV10": 2972, "rev-vdW-DF2": 2890, "PBEsol": 2886}, "range_per_cm": [2965, 2989], "by_field_per_cm": {"normal": 2981, "in_plane": 2971}, "with_anharmonicity_per_cm": 2838, "harmonic_with_D_per_cm": 2132, "normal_intensity_km_per_mol": {"r²SCAN+rVV10": 26, "rev-vdW-DF2": 24, "PBEsol": 25}, "in_plane_intensity_km_per_mol": {"PBEsol": 150}, "bond_Å": {"r²SCAN+rVV10": 1.096, "rev-vdW-DF2": 1.106, "PBEsol": 1.108}, "force_constant_eV_per_Å2": 28.8}, {"assignment": "C–C stretch of CH on two C", "at": "C82 C83 C84 C85 C86", "share_percent": 60, "mixed_with": "bend of CH on two C (22%)", "modes": 2, "harmonic_per_cm": {"r²SCAN+rVV10": 1621, "rev-vdW-DF2": 1581, "PBEsol": 1592}, "range_per_cm": [1603, 1624], "harmonic_with_D_per_cm": 1584, "normal_intensity_km_per_mol": {"r²SCAN+rVV10": 0.3, "rev-vdW-DF2": 0.2, "PBEsol": 0.5}, "in_plane_intensity_km_per_mol": {"PBEsol": 2.5}, "bond_Å": {"r²SCAN+rVV10": 1.393, "rev-vdW-DF2": 1.399, "PBEsol": 1.396}, "force_constant_eV_per_Å2": 31.9}, {"assignment": "bend of CH on two C", "at": "C82 C83 C85 C86", "share_percent": 71, "mixed_with": "C–C stretch of CH on two C (25%)", "modes": 1, "harmonic_per_cm": {"r²SCAN+rVV10": 1511, "rev-vdW-DF2": 1471, "PBEsol": 1462}, "harmonic_with_D_per_cm": 1375, "normal_intensity_km_per_mol": {"r²SCAN+rVV10": 0.1, "rev-vdW-DF2": 0.1, "PBEsol": 0.2}, "in_plane_intensity_km_per_mol": {"PBEsol": 0.7}}, {"assignment": "antisymmetric deformation of CH₃ on O", "at": "C93 C103", "modes": 4, "harmonic_per_cm": {"r²SCAN+rVV10": 1479, "rev-vdW-DF2": 1436, "PBEsol": 1415}, "range_per_cm": [1469, 1490], "harmonic_with_D_per_cm": 1066, "normal_intensity_km_per_mol": {"r²SCAN+rVV10": 4.7, "rev-vdW-DF2": 4.4, "PBEsol": 3.8}, "in_plane_intensity_km_per_mol": {"PBEsol": 18}}, {"assignment": "umbrella of CH₃ on O", "at": "C93 C103", "modes": 2, "harmonic_per_cm": {"r²SCAN+rVV10": 1461, "rev-vdW-DF2": 1418, "PBEsol": 1393}, "range_per_cm": [1460, 1466], "harmonic_with_D_per_cm": 1104, "normal_intensity_km_per_mol": {"r²SCAN+rVV10": 0.2, "rev-vdW-DF2": 0.5, "PBEsol": 0.6}, "in_plane_intensity_km_per_mol": {"PBEsol": 43}}, {"assignment": "bend of CH on two C", "at": "C83 C84 C85", "share_percent": 54, "mixed_with": "C–C stretch of CH on two C (28%)", "modes": 1, "harmonic_per_cm": {"r²SCAN+rVV10": 1457, "rev-vdW-DF2": 1419, "PBEsol": 1414}, "normal_intensity_km_per_mol": {"r²SCAN+rVV10": 0.7, "rev-vdW-DF2": 0.5, "PBEsol": 2.1}, "in_plane_intensity_km_per_mol": {"PBEsol": 14}}, {"assignment": "C–C stretch of CH on two C", "at": "C82 C83 C84 C85 C86", "share_percent": 71, "mixed_with": "bend of CH on two C (28%)", "modes": 1, "harmonic_per_cm": {"r²SCAN+rVV10": 1361, "rev-vdW-DF2": 1333, "PBEsol": 1353}, "normal_intensity_km_per_mol": {"r²SCAN+rVV10": 0.0, "rev-vdW-DF2": 0.0, "PBEsol": 0.1}, "in_plane_intensity_km_per_mol": {"PBEsol": 0.0}, "bond_Å": {"r²SCAN+rVV10": 1.393, "rev-vdW-DF2": 1.399, "PBEsol": 1.396}, "force_constant_eV_per_Å2": 31.8}, {"assignment": "C–C stretch of CH on two C", "at": "C82 C86", "share_percent": 49, "mixed_with": "bend of CH on two C (33%)", "modes": 1, "harmonic_per_cm": {"r²SCAN+rVV10": 1325, "rev-vdW-DF2": 1294, "PBEsol": 1283}, "normal_intensity_km_per_mol": {"r²SCAN+rVV10": 0.3, "rev-vdW-DF2": 0.3, "PBEsol": 0.8}, "in_plane_intensity_km_per_mol": {"PBEsol": 0.3}, "bond_Å": {"r²SCAN+rVV10": 1.399, "rev-vdW-DF2": 1.404, "PBEsol": 1.401}, "force_constant_eV_per_Å2": 30.7}, {"assignment": "rock of CH₃ on O", "at": "C93 C103", "modes": 4, "harmonic_per_cm": {"r²SCAN+rVV10": 1196, "rev-vdW-DF2": 1159, "PBEsol": 1150}, "range_per_cm": [1168, 1197], "harmonic_with_D_per_cm": 923, "normal_intensity_km_per_mol": {"r²SCAN+rVV10": 1.2, "rev-vdW-DF2": 0.7, "PBEsol": 3.8}, "in_plane_intensity_km_per_mol": {"PBEsol": 270}}, {"assignment": "bend of CH on two C", "at": "C82 C83 C84 C85 C86", "modes": 2, "harmonic_per_cm": {"r²SCAN+rVV10": 1194, "rev-vdW-DF2": 1161, "PBEsol": 1148}, "range_per_cm": [1180, 1206], "harmonic_with_D_per_cm": 874, "normal_intensity_km_per_mol": {"r²SCAN+rVV10": 0.2, "rev-vdW-DF2": 0.2, "PBEsol": 0.2}, "in_plane_intensity_km_per_mol": {"PBEsol": 10}}, {"assignment": "C–C stretch of CH on two C", "at": "C82 C86", "share_percent": 27, "mixed_with": "Si–C stretch of C on two C and Si (22%)", "modes": 1, "harmonic_per_cm": {"r²SCAN+rVV10": 1136, "rev-vdW-DF2": 1103, "PBEsol": 1106}, "normal_intensity_km_per_mol": {"r²SCAN+rVV10": 6.8, "rev-vdW-DF2": 6.0, "PBEsol": 8.2}, "in_plane_intensity_km_per_mol": {"PBEsol": 49}, "bond_Å": {"r²SCAN+rVV10": 1.398, "rev-vdW-DF2": 1.404, "PBEsol": 1.401}, "force_constant_eV_per_Å2": 30.7}, {"assignment": "mixed C–C stretch and bend of CH in the phenyl ring", "modes": 1, "harmonic_per_cm": {"r²SCAN+rVV10": 1094, "rev-vdW-DF2": 1066, "PBEsol": 1065}, "normal_intensity_km_per_mol": {"r²SCAN+rVV10": 0.9, "rev-vdW-DF2": 2.1, "PBEsol": 0.5}}, {"assignment": "O–C stretch of CH₃ on O", "at": "C93 C103", "share_percent": 72, "mixed_with": "Si–O stretch of O on C and Si (15%)", "modes": 2, "harmonic_per_cm": {"r²SCAN+rVV10": 1092, "rev-vdW-DF2": 1058, "PBEsol": 1085}, "range_per_cm": [1082, 1100], "by_field_per_cm": {"normal": 1082, "in_plane": 1093}, "normal_intensity_km_per_mol": {"r²SCAN+rVV10": 38, "rev-vdW-DF2": 31, "PBEsol": 34}, "in_plane_intensity_km_per_mol": {"PBEsol": 590}, "bond_Å": {"r²SCAN+rVV10": 1.423, "rev-vdW-DF2": 1.429, "PBEsol": 1.419}, "force_constant_eV_per_Å2": 20.3}, {"assignment": "mixed C–C stretch and skeletal bend of the phenyl ring", "modes": 2, "harmonic_per_cm": {"r²SCAN+rVV10": 1040, "rev-vdW-DF2": 1013, "PBEsol": 1014}, "range_per_cm": [1018, 1051], "normal_intensity_km_per_mol": {"r²SCAN+rVV10": 0.1, "rev-vdW-DF2": 0.1, "PBEsol": 0.2}}, {"assignment": "bend of CH on two C", "at": "C82 C83 C84 C85 C86", "modes": 2, "harmonic_per_cm": {"r²SCAN+rVV10": 1003, "rev-vdW-DF2": 968, "PBEsol": 967}, "range_per_cm": [993, 1009], "harmonic_with_D_per_cm": 825, "normal_intensity_km_per_mol": {"r²SCAN+rVV10": 0.0, "rev-vdW-DF2": 0.0, "PBEsol": 0.0}, "in_plane_intensity_km_per_mol": {"PBEsol": 0.1}}, {"assignment": "bend of CH on two C", "at": "C82 C84 C86", "modes": 1, "harmonic_per_cm": {"r²SCAN+rVV10": 939, "rev-vdW-DF2": 905, "PBEsol": 904}, "harmonic_with_D_per_cm": 767, "normal_intensity_km_per_mol": {"r²SCAN+rVV10": 0.0, "rev-vdW-DF2": 0.0, "PBEsol": 0.0}, "in_plane_intensity_km_per_mol": {"PBEsol": 0.0}}, {"assignment": "bend of CH on two C", "at": "C82 C83 C85 C86", "modes": 1, "harmonic_per_cm": {"r²SCAN+rVV10": 871, "rev-vdW-DF2": 838, "PBEsol": 836}, "harmonic_with_D_per_cm": 678, "normal_intensity_km_per_mol": {"r²SCAN+rVV10": 0.0, "rev-vdW-DF2": 0.0, "PBEsol": 0.0}, "in_plane_intensity_km_per_mol": {"PBEsol": 0.6}}, {"assignment": "antisymmetric Si–O stretch of O on C and Si", "at": "O94 O104", "share_percent": 73, "mixed_with": "O–C stretch of CH₃ on O (23%)", "modes": 1, "harmonic_per_cm": {"r²SCAN+rVV10": 809, "rev-vdW-DF2": 777, "PBEsol": 791}, "harmonic_with_D_per_cm": 771, "bond_Å": {"r²SCAN+rVV10": 1.642, "rev-vdW-DF2": 1.658, "PBEsol": 1.654}, "force_constant_eV_per_Å2": 24.1}, {"assignment": "bend of CH on two C", "at": "C83 C84 C85", "share_percent": 38, "mixed_with": "skeletal bend at C on two C and Si (34%)", "modes": 1, "harmonic_per_cm": {"r²SCAN+rVV10": 757, "rev-vdW-DF2": 730, "PBEsol": 728}, "normal_intensity_km_per_mol": {"r²SCAN+rVV10": 2.5, "rev-vdW-DF2": 1.0, "PBEsol": 1.4}, "in_plane_intensity_km_per_mol": {"PBEsol": 3.1}}, {"assignment": "symmetric Si–O stretch of O on C and Si", "at": "O94 O104", "share_percent": 40, "modes": 1, "harmonic_per_cm": {"r²SCAN+rVV10": 751, "rev-vdW-DF2": 723, "PBEsol": 730}, "harmonic_with_D_per_cm": 718, "bond_Å": {"r²SCAN+rVV10": 1.642, "rev-vdW-DF2": 1.658, "PBEsol": 1.654}, "force_constant_eV_per_Å2": 24.1}, {"assignment": "bend of CH on two C", "at": "C82 C83 C84 C85 C86", "modes": 1, "harmonic_per_cm": {"r²SCAN+rVV10": 717, "rev-vdW-DF2": 690, "PBEsol": 690}, "harmonic_with_D_per_cm": 553, "normal_intensity_km_per_mol": {"r²SCAN+rVV10": 24, "rev-vdW-DF2": 22, "PBEsol": 15}, "in_plane_intensity_km_per_mol": {"PBEsol": 36}}, {"assignment": "symmetric Si–O stretch of O on C and Si", "at": "O94 O104", "share_percent": 29, "mixed_with": "skeletal bend at CH on two C (18%)", "modes": 1, "harmonic_per_cm": {"r²SCAN+rVV10": 692, "rev-vdW-DF2": 666, "PBEsol": 672}, "harmonic_with_D_per_cm": 668, "bond_Å": {"r²SCAN+rVV10": 1.642, "rev-vdW-DF2": 1.658, "PBEsol": 1.654}, "force_constant_eV_per_Å2": 24.1}, {"assignment": "skeletal bend at Si on C, two O and Si", "at": "Si81", "share_percent": 40, "mixed_with": "Si–Si stretch of Si on C, two O and Si (26%)", "modes": 1, "harmonic_per_cm": {"r²SCAN+rVV10": 546, "rev-vdW-DF2": 527, "PBEsol": 525}, "harmonic_with_D_per_cm": 526}, {"assignment": "skeletal bend at C on two C and Si", "at": "C87", "share_percent": 25, "mixed_with": "skeletal bend at CH on two C (22%)", "modes": 1, "harmonic_per_cm": {"r²SCAN+rVV10": 459, "rev-vdW-DF2": 441, "PBEsol": 444}, "harmonic_with_D_per_cm": 422, "normal_intensity_km_per_mol": {"r²SCAN+rVV10": 0.0, "rev-vdW-DF2": 0.2, "PBEsol": 0.0}, "in_plane_intensity_km_per_mol": {"PBEsol": 6.4}}, {"assignment": "skeletal bend at Si on C, two O and Si", "at": "Si81", "share_percent": 33, "modes": 1, "harmonic_per_cm": {"r²SCAN+rVV10": 437, "rev-vdW-DF2": 421, "PBEsol": 415}, "harmonic_with_D_per_cm": 428}, {"assignment": "skeletal bend at Si on C, two O and Si", "at": "Si81", "share_percent": 44, "mixed_with": "motion of the slab's own bonds (17%)", "coupling_percent": 6, "modes": 1, "harmonic_per_cm": {"r²SCAN+rVV10": 310, "rev-vdW-DF2": 297, "PBEsol": 296}, "harmonic_with_D_per_cm": 298, "normal_intensity_km_per_mol": {"r²SCAN+rVV10": 0.5, "rev-vdW-DF2": 0.6, "PBEsol": 0.2}}], "strongest_left_out_for_their_coupling": ["skeletal bend at Si on C, two O and Si"], "agreement": "rev-vdW-DF2's wavenumbers lie a mean 3.1% below r²SCAN+rVV10's, and it agrees on the order of 77 of 77 pairs of bands 20 to 200 cm⁻¹ apart. PBEsol's wavenumbers lie a mean 3.1% below r²SCAN+rVV10's, and it agrees on the order of 77 of 77 pairs of bands 20 to 200 cm⁻¹ apart.", "positions_Å": "Si55 8.65 10.38 13.71; Si81 8.01 10.87 15.91; C82 8.05 8.33 17.15; C83 8.61 7.30 17.90; C84 9.81 7.50 18.56; C85 10.45 8.73 18.49; C86 9.89 9.77 17.75; C87 8.68 9.58 17.07; H88 7.11 8.16 16.63; H89 8.11 6.34 17.96; H90 10.26 6.69 19.14; H91 11.39 8.89 19.00; H92 10.40 10.73 17.68; C93 8.27 13.57 15.97; O94 8.61 12.29 16.49; H95 8.25 13.57 14.87; H96 7.29 13.89 16.34; H97 9.03 14.28 16.30; C103 5.53 11.00 16.98; O104 6.37 10.85 15.83; H105 6.00 10.59 17.88; H106 5.29 12.05 17.14; H107 4.61 10.45 16.79"}, "difference_spectrum": {"about": "r²SCAN+rVV10's harmonic spectrum of the moving groups alone, after the step less before, for a field along the normal, with Gaussian lines 20 cm⁻¹ wide at half height. These are its largest peaks above 970 cm⁻¹ that come from the bands given, each as the km/mol of one line of the same height. A band that only shifts makes a loss beside a gain, though one of the two can be too low or too weak to be listed. Gases aren't included. Nor are any groups that were held, whose intensities can change by as much or more, as an adsorbate screens or turns them.", "peaks": [{"per_cm": 3172, "mostly": "C–H stretch of CH on two C"}, {"per_cm": 3088, "gain": 1.2, "mostly": "antisymmetric C–H stretch of CH₃ on O"}, {"per_cm": 3045, "gain": 6.0, "mostly": "antisymmetric C–H stretch of CH₃ on O"}, {"per_cm": 2988, "mostly": "symmetric C–H stretch of CH₃ on O"}, {"per_cm": 2966, "gain": 9.3, "mostly": "symmetric C–H stretch of CH₃ on O"}, {"per_cm": 2156, "mostly": "Si–H stretch of SiH on three Si"}, {"per_cm": 1482, "gain": 4.5, "mostly": "antisymmetric deformation of CH₃ on O"}, {"per_cm": 1198, "gain": 1.3, "mostly": "rock of CH₃ on O"}, {"per_cm": 1136, "gain": 6.8, "mostly": "C–C stretch of CH on two C"}, {"per_cm": 1082, "gain": 36, "mostly": "O–C stretch of CH₃ on O"}], "held_groups": "By PBEsol's forces in fields of ±0.1 V/Å, and with each bond as a local mode, the held bonds' stretches' summed normal intensity goes from 95 to 70 km/mol for 7 Si–H."}, "run_times": ["r²SCAN+rVV10 relaxation in VASP, after a rough warm-up in PBEsol, 2 runs (80 to 101 atoms): 353 to 2,772 s each on 32 vCPUs (AMD EPYC).", "r²SCAN+rVV10 force constants and dipole derivatives by finite differences in VASP, after a rough warm-up in PBEsol, 9 runs (80 to 101 atoms): 1,077 to 5,961 s each on 32 vCPUs (AMD EPYC, Intel Xeon).", "r²SCAN+rVV10 forces in two fields along the normal in VASP, after a rough warm-up in PBEsol, 2 runs (80 to 101 atoms): 317 to 817 s each on 32 vCPUs (AMD EPYC).", "rev-vdW-DF2 relaxation in VASP, after a rough warm-up in PBEsol, 2 runs (80 to 101 atoms): 439 to 3,836 s each on 16 vCPUs (AMD EPYC, Intel Xeon).", "rev-vdW-DF2 force constants and dipole derivatives by finite differences in VASP, after a rough warm-up in PBEsol, 5 runs (80 to 101 atoms): 1,225 to 6,905 s each on 16 vCPUs (AMD EPYC, Intel Xeon).", "rev-vdW-DF2 forces in two fields along the normal in VASP, after a rough warm-up in PBEsol, 2 runs (80 to 101 atoms): 816 to 817 s each on 16 vCPUs (AMD EPYC, Intel Xeon).", "PBEsol relaxation in VASP, after a rough warm-up in PBEsol, 2 runs (80 to 101 atoms): 270 to 3,746 s each on 16 vCPUs (AMD EPYC).", "PBEsol force constants and dipole derivatives by finite differences in VASP, after a rough warm-up in PBEsol, 5 runs (80 to 101 atoms): 920 to 6,237 s each on 16 vCPUs (AMD EPYC, Intel Xeon).", "PBEsol Born charges by perturbation theory in VASP, after a rough warm-up in PBEsol, 2 runs (80 to 101 atoms): 1,192 to 2,010 s each on 16 vCPUs (AMD EPYC, Intel Xeon).", "PBEsol forces in two fields along the normal in VASP, after a rough warm-up in PBEsol, 2 runs (80 to 101 atoms): 228 to 356 s each on 16 vCPUs (AMD EPYC)."]}